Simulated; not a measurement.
{"formula": "RbFeF4", "space_group": "P4/mmm", "property": "Bader charges", "method": {"name": "r²SCAN+U (U = 2.5 eV on Fe), with Bader's analysis of the density", "program": "our DFT code", "known_error": "In our tests on over 100 crystals, our DFT code's and VASP's mean charges of an element differed by 0.01 e in the median, and by about 0.3 e at most, in perchlorates, where our DFT code's match a calculation with all the electrons."}, "notes": ["A Bader charge is not an oxidation state: in a salt it's usually smaller, and in an alloy it also counts how the atoms share the space.", "Our own script averages the atoms' charges, and gives any maximum of the density on a bond between two like atoms of a non-metal or metalloid to those atoms.", "The remaining notes are on the crystal's structure and ground state.", "A real form can lie above another if it is made at high pressure or temperature. DFT can also misrank two forms, as r²SCAN puts rutile above anatase, and hcp Co above bcc.", "In our tests on five chlorides and bromides, the gap in r²SCAN with a U was up to 1.5 eV too narrow. We have tested no fluoride, whose gap may be several eV too narrow.", "r²SCAN+U can choose the wrong magnetic order, or give one to a crystal that really has none."], "values": {"mean_charges_e": {"Rb": 0.93, "Fe": 2.15, "F": -0.77}, "mean_basin_volumes_Å3": {"Rb": 27.7, "Fe": 7.1, "F": 15.6}}, "structure": {"cell": {"a": 3.888, "c": 6.427}, "sites": [["Rb", "1a", 0, 0, 0], ["Fe", "1d", 0.5, 0.5, 0.5], ["F", "2e", 0, 0.5, 0.5], ["F", "2h", 0.5, 0.5, 0.2058]], "relaxed_in": "r²SCAN+U (U = 2.5 eV on Fe)", "starting_structure": "a calculated one from the Materials Project"}, "ground_state": {"method": "r²SCAN+U", "program": "our DFT code", "energy_above_hull_meV_per_atom": 18, "magnetic_order": "antiferromagnetic"}, "notes_on_the_results": {"notes": ["The remaining notes are on the crystal's structure and ground state.", "The crystal lies 18 meV per atom above another structure of this formula, a measured one (COD 1000439) in space group Pbcm."]}, "run_times": {"this_property": ["Our DFT code, r²SCAN+U single point with Bader charges (12 atoms, 200 k-points, spin-polarised): 36 s on 4 vCPUs (AMD EPYC)."]}}